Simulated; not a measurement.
{"formula": "NaCaBiCl6", "space_group": "P-31c", "property": "orbital make-up of the electronic states", "method": {"name": "r²SCAN+rVV10, with Löwdin's projections of the states", "program": "our DFT code", "known_error": "In our tests on 61 crystals, our DFT code and VASP agreed within 0.05 eV on a centre and 1 point on a share nine times in ten, but another choice of orbitals often changes a share by 10 to 60% of itself, and typically moves a centre by 0.1 eV, or by 0.3 for an early metal's d and 0.7 for a metal's p."}, "notes": ["Our DFT code projects the states on free atoms' orbitals, made orthogonal by Löwdin's method, and our own script averages over energy, so counts and shares are approximate.", "A shell's centre is the mean energy of the middle 80% of its filled states, over all its element's atoms, and its marks are the means around their 10% and 90% points. Its count includes its share of the bonds, so a formally empty shell has one too.", "Energies are from the valence-band top, and states are counted down to −17 eV. A shell may have gaps between its marks, so its centre is a mean and needn't be a level. Weight in a distant band can pull a mark far out, and the centre too.", "The shares of the highest filled and the lowest empty state are means over any states that are degenerate with them. Those within 0.3 eV can differ, since a flatter band nearby can outweigh that state.", "The rest of the states lies in shells that aren't named, such as most elements' outer s, or in no orbital, as between the atoms. Most metals' empty p shells aren't projected on, so their neighbours' counts and shares take in part of that weight.", "The empty d shell of Ca is projected on for the shares, and not for the counts.", "The d shell of Ca is wide enough to take in part of the neighbours' states, so its weight in the filled states can be too high.", "These states are calculated without spin–orbit coupling, which would split Bi 6p.", "The remaining notes are on the crystal's structure and ground state.", "Without spin–orbit coupling, the gap in r²SCAN+rVV10 of a compound of Pb, Bi or Po can be far wider than the real one, as it is in PbTe and Bi₂Te₃.", "With spin–orbit coupling a gap in r²SCAN+rVV10 is usually too narrow, so it needn't be nearer the real one than the gap without."], "values": {"filled_shells": {"Bi 6s": {"electrons_per_atom": 2.0, "centre_eV": -8.57, "lower_mark_eV": -12.6, "upper_mark_eV": -1.1}, "Bi 6p": {"electrons_per_atom": 1.8, "centre_eV": null, "lower_mark_eV": null, "upper_mark_eV": -2.7}, "Cl 3p": {"electrons_per_atom": 5.6, "centre_eV": -1.45, "lower_mark_eV": -2.9, "upper_mark_eV": -0.5}}, "shares_within_0.3_eV_of_the_valence_band_top_percent": {"Cl 3p": 83, "Bi 6s": 15, "Ca 3d": 2, "the rest": 1}, "shares_within_0.3_eV_of_the_conduction_band_bottom_percent": {"Bi 6p": 64, "Cl 3p": 23, "Ca 3d": 1, "the rest": 12}, "shares_of_the_highest_filled_state_percent": {"Cl 3p": 84, "Bi 6s": 14, "Ca 3d": 1, "the rest": 1}, "shares_of_the_lowest_empty_state_percent": {"Bi 6p": 62, "Cl 3p": 21, "the rest": 17}}, "structure": {"cell": {"a": 6.937, "c": 11.981}, "sites": [["Na", "2b", 0, 0, 0], ["Ca", "2c", "1/3", "2/3", 0.25], ["Bi", "2d", "2/3", "1/3", 0.25], ["Cl", "12i", 0.0006, 0.3448, 0.6251]], "relaxed_in": "r²SCAN+rVV10", "starting_structure": "a calculated one from the Alexandria database"}, "ground_state": {"method": "r²SCAN+rVV10", "program": "our DFT code", "energy_above_hull_meV_per_atom": 8, "magnetic_order": "none"}, "notes_on_the_results": {"notes": ["Part of Bi 6p lies far down, among the s bands, which pull its lower mark down to −13.8 eV, and can pull its centre too, which comes out at −4.34 eV, so neither is given as a value."]}, "run_times": {"this_property": ["Our DFT code, r²SCAN+rVV10 single point with density of states, 2 runs (18 atoms, 48 k-points, 405-point k-mesh for the density of states): 15 to 37 s each on 16 vCPUs.", "Of these, the runs added for the analysis of the shells (methods run: r²SCAN+rVV10) used 9.9 vCPU-minutes.", "Of these, the runs added for the analysis of the band edges (methods run: r²SCAN+rVV10) used 4.0 vCPU-minutes.", "A calculation may also rest on runs that weren't added for it."]}}